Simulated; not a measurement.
{"material": "amorphous Si₈₆C₁₄ at 2.503 g/cm³", "nominal_atomic_percent": {"C": 14.0, "Si": 86.0}, "how_its_cells_were_made": "Learned potentials (NEPs) cooled 6 melts of about 100 atoms (starting temperature 2900 to 3200 K) at 6.4 to 28 K/ps, at the stated density. Of several coolings of each, the amorphous one of lowest energy was annealed by the learned potential PET-MAD. The amorphous ones were 1 from NEP89 and 5 from the NEP fitted to PBEsol. VASP, in r²SCAN+rVV10 without spin, then relaxed each glass's atoms at 0 K. Springs hindered gas molecules from forming while it was hot. The density is an input. So fast a quench leaves far more dangling bonds than a real film has, and the composition may really crystallise or unmix.", "cell": "Number 2 of 6. One cell's values scatter about the glass's.", "atoms_in_the_cell": {"C": 14, "Si": 86}, "structure": {"method": "A learned potential's quench, last relaxed in r²SCAN+rVV10 by our DFT code.", "cubic_cell_side_angstrom": 11.967, "positions_angstrom": {"C": [[10.19, 6.25, 11.17], [8.24, 3.7, 0.02], [9.47, 5.55, 2.12], [7.17, 1.25, 2.17], [6.84, 4.06, 2.74], [9.58, 11.77, 1.42], [10.5, 1.89, 9.91], [5.21, 3.67, 11.8], [11.31, 3.79, 0.27], [2.22, 2.74, 11.89], [4.67, 0.82, 0.3], [4.2, 2.46, 2.53], [7.78, 0.65, 11.27], [9.86, 1.32, 1.15]], "Si": [[6.06, 0.76, 6.53], [1.7, 6.55, 0.42], [0.26, 1.69, 8.98], [5.05, 8.21, 10.17], [2.04, 2.97, 9.99], [1.97, 5.42, 4.41], [2.83, 10.41, 2.02], [10.85, 6.43, 5.99], [4.92, 10.55, 10.11], [6.81, 9.88, 1.66], [1.41, 10.34, 8.86], [7.82, 3.84, 10.11], [1.2, 8.23, 7.89], [6.35, 6.76, 1.05], [10.05, 2.16, 2.85], [11.18, 10.25, 4.16], [10.97, 7.35, 8.08], [11.16, 10.84, 1.89], [11.7, 9.73, 11.87], [1.2, 0.22, 2.17], [4.43, 11.32, 3.47], [8.11, 11.63, 2.65], [5.36, 0.94, 2.04], [9.65, 0.38, 6.67], [9.34, 8.73, 8.97], [9.13, 11.13, 4.73], [9.6, 4.57, 5.46], [11.82, 11.67, 7.65], [1.14, 1.18, 0.08], [4.26, 9.38, 6.43], [7.41, 4.98, 5.96], [10.15, 2.73, 6.75], [1.08, 4.13, 0.68], [2.25, 6.15, 7.91], [7.77, 11.92, 7.98], [3.08, 1.31, 3.54], [8.39, 11.0, 0.07], [5.0, 7.55, 4.61], [3.7, 11.17, 0.01], [9.09, 0.58, 9.87], [4.96, 8.16, 2.35], [5.7, 2.82, 10.09], [8.18, 1.86, 0.62], [11.47, 7.35, 0.17], [4.2, 5.34, 4.88], [5.95, 0.62, 10.84], [7.25, 7.03, 4.67], [3.2, 6.71, 10.64], [0.52, 2.86, 6.91], [11.04, 5.53, 9.64], [9.97, 10.41, 10.4], [1.52, 11.04, 11.06], [5.66, 8.23, 7.92], [0.81, 4.06, 3.01], [1.95, 1.36, 5.64], [4.23, 5.07, 7.28], [2.02, 9.09, 5.84], [0.3, 1.84, 3.75], [1.41, 5.18, 9.8], [2.6, 8.1, 2.03], [7.69, 5.75, 2.72], [11.18, 7.91, 4.12], [0.83, 5.13, 6.37], [8.7, 7.34, 10.74], [3.84, 1.09, 7.24], [6.68, 4.21, 0.89], [7.75, 9.34, 5.37], [3.94, 2.55, 0.62], [8.25, 8.22, 0.92], [11.02, 2.06, 11.78], [6.91, 5.99, 9.97], [5.78, 10.7, 5.24], [3.95, 3.03, 8.55], [1.54, 7.66, 4.03], [5.21, 3.63, 3.62], [6.56, 2.74, 5.36], [6.32, 6.01, 7.75], [10.44, 4.41, 3.23], [7.76, 2.5, 3.41], [9.87, 3.46, 9.01], [7.59, 9.56, 7.71], [3.58, 10.97, 8.21], [9.8, 4.79, 0.4], [0.92, 11.18, 5.57], [5.07, 5.53, 11.35], [10.13, 7.31, 2.1]]}}, "density": {"method": "It's an input.", "g_per_cm3": 2.5}, "pressure": {"method": "The static pressure at that density, in r²SCAN+rVV10 by our DFT code.", "known_error": "It was within 1.5 GPa of VASP's in 19 films. It depends on the quench, and isn't a prediction of a deposited film's stress.", "gpa": 0.7}, "thermal_conductivity": {"method": "Calculated by the harmonic theory of Allen and Feldman, in r²SCAN+rVV10 without spin, by our plane-wave PAW DFT code. That relaxed the cell's atoms again at its volume, to 0.003 eV/Å, and found its force constants by perturbation theory, at 500 eV and the k-point (¼, ¼, ¼). They were interpolated to 4×4×4 wavevectors. The long-ranged forces of the Born charges are left out in this cell, where the filled and empty levels at that k-point, which may be a defect's, lie within 0.5 eV, and the levels there are smeared by 0.05 eV. A mode's diffusivity sums its couplings to the others by the heat flux, and we gave that sum's delta function a Gaussian's standard deviation of 1.2 meV, which is four spacings of the lower half of the modes. The modes have Bose–Einstein statistics, and the structure is frozen at every temperature. Anharmonicity, the long free paths of sound waves, any electrons' heat and a film's interfaces are left out.", "known_error": "It failed its check, and can read far too low. For 17 films of silicon nitride, silicon and carbon at room temperature, it gave a median 0.7 of the measured value, and 0.4 to 1.0 for eight in ten. It told them apart no better than one constant does. Hydrogenated silicon came out at a third of the measured value, and a bulk diamond-like carbon at under a tenth. Three carbon films read 0.8 to 1.5 at room temperature, and 0.4 to 0.9 at 100 K.", "cautions": ["Some of these results are doubtful; see the notes after them."], "at_300_k_w_per_m_k": 0.753, "along_x_y_and_z_at_300_k_w_per_m_k": [0.802, 0.786, 0.672], "by_temperature_w_per_m_k": {"100 K": 0.418, "150 K": 0.571, "200 K": 0.663, "250 K": 0.718, "300 K": 0.753, "400 K": 0.793, "500 K": 0.813, "600 K": 0.824}, "notes_on_the_results": {"cautions": ["In this cell, halving or doubling the Gaussian changes the value at 100 K by 16%."]}}, "run_times": ["r²SCAN+rVV10 relaxation, perturbation theory and Allen–Feldman sums in our DFT code (100 atoms): 583 s on 16 vCPUs (AMD EPYC)."]}